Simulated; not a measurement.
{"formula": "Mg2Pd9Au", "space_group": "P4/mmm", "property": "relaxed structure and formation energy", "method": {"name": "r²SCAN", "program": "dft", "known_error": "On alloys and other crystals with few anions or none in our tests, it missed measured formation enthalpies by 0.05 eV per atom and volumes by 1.5% on average. Its competing phases and elements may have used any of our builds. Put on one zero, their energies agreed within 0.13 meV per atom in nine of ten, but about one magnetic run in fifty ended in another state."}, "notes": ["A learned potential took the relaxation's first steps, and DFT finished it. No distortion of lower symmetry was looked for, except any that an order of spins or orbitals brings, so the crystal may be unstable against one.", "The values with spin–orbit coupling rest on a further run, with no atom moved. All the others leave it out.", "The hull is built from a list of measured and predicted phases of these elements, in the same method. Most of those were relaxed by a learned potential and then loosely by DFT, which in a few left the potential's cell as it was.", "In our tests the cohesive energies of 22 transition metals missed by 0.4 eV per atom on average, and a compound carries its elements' errors in proportion.", "The states at the Fermi level are averaged over about 0.1 eV.", "A label such as Pd1 counts that element's sites, in the structure's order.", "The formation energy is relative to hcp Mg, fcc Pd (ferromagnetic in r²SCAN, unlike the real metal; the moments lower that metal by about 10 meV per Pd atom) and fcc Au.", "Our list of phases has no other structure of this formula, so none was compared."], "values": {"formation_energy_eV_per_atom": -0.338, "energy_above_hull_meV_per_atom": 17, "cohesive_energy_eV_per_atom": 3.98, "band_gap_eV": 0.0, "states_at_fermi_level_per_eV_per_atom": 0.89, "unenhanced_sommerfeld_coefficient_mJ_per_K2_per_mol_of_atoms": 2.09, "density_g_per_cm3": 10.9, "volume_Å3_per_atom": 15.27, "magnetic_order": "none", "formation_energy_with_spin_orbit_eV_per_atom": -0.339, "band_gap_with_spin_orbit_eV": 0.0, "states_at_fermi_level_with_spin_orbit_per_eV_per_atom": 0.89, "dimensions_of_bonding": 3, "is_polar": false, "nearest_neighbours_Å": {"Mg–Pd": 2.77, "Pd–Pd": 2.77, "Pd–Au": 2.78}, "neighbours": {"Mg": "12 Pd (4 at 2.77 and 8 at 2.78 Å) [cuboctahedron]", "Pd1": "4 Au at 2.78 Å and 8 Pd at 2.81 Å [cuboctahedron]", "Pd2": "8 Pd (4 at 2.77 and 4 at 2.78 Å) and 4 Mg at 2.78 Å [cuboctahedron]", "Pd3": "8 Pd at 2.77 Å and 4 Mg at 2.78 Å [cuboctahedron]", "Pd4": "2 Mg at 2.77 Å, 8 Pd (2 at 2.77, 4 at 2.78 and 2 at 2.81 Å) and 2 Au at 2.81 Å [cuboctahedron]", "Au": "12 Pd (4 at 2.78 and 8 at 2.81 Å) [cuboctahedron]"}, "shortest_distances_of_other_pairs_Å": {"Mg–Mg": 3.91, "Au–Au": 3.94, "Mg–Au": 3.96}, "lowest_mixture_of_other_formulas": [{"formula": "MgPd7", "space_group": "Fm-3m", "share_of_atoms": 0.667, "formation_energy_eV_per_atom": -0.263, "structure_is_by_analogy": true}, {"formula": "MgPd2Au", "space_group": "P4/mmm", "share_of_atoms": 0.333, "formation_energy_eV_per_atom": -0.541, "structure_is_from": "OQMD"}], "energy_above_that_mixture_meV_per_atom": 17}, "structure": {"cell": {"a": 3.937, "c": 11.825}, "sites": [["Mg", "2g", 0, 0, 0.3345], ["Pd", "1c", 0.5, 0.5, 0], ["Pd", "2e", 0, 0.5, 0.5], ["Pd", "2h", 0.5, 0.5, 0.3352], ["Pd", "4i", 0, 0.5, 0.17], ["Au", "1a", 0, 0, 0]], "relaxed_in": "r²SCAN", "before_relaxation": {"source": "a calculated one from the Alexandria database", "space_group": "P4/mmm", "cell": {"a": 3.977, "c": 11.949}, "sites": [["Mg", "2g", 0, 0, 0.3356], ["Pd", "1c", 0.5, 0.5, 0], ["Pd", "2e", 0, 0.5, 0.5], ["Pd", "2h", 0.5, 0.5, 0.3354], ["Pd", "4i", 0, 0.5, 0.17], ["Au", "1a", 0, 0, 0]]}}, "notes_on_the_results": {"notes": ["No lower state came from starting with parallel or opposed spins. The first, coarse run had moments, which died in the relaxation."]}, "run_times": {"relaxation_and_ground_state": ["The learned potential PET-MAD, first guess at the structure, which DFT may not use (12 atoms): 12 s on 4 vCPUs (Intel Xeon).", "r²SCAN single point, 10 runs (12 atoms): from 8 s (243 k-points, light settings) to 23 s (243 k-points, spin-polarised, light settings) on 4 vCPUs (AMD EPYC), summing to 2.9 min.", "r²SCAN single point, 2 runs (12 atoms, 243 k-points, spin-polarised, light settings): 13 to 14 s each on 16 vCPUs (AMD EPYC).", "r²SCAN relaxation, 2 runs (12 atoms, 196 k-points, spin-polarised, 4 steps): 16 s each on 16 vCPUs (AMD EPYC).", "r²SCAN single point with band energies (12 atoms, 256 k-points, bands at 126 k-points): 13 s on 16 vCPUs (AMD EPYC).", "r²SCAN single point with density of states (12 atoms, 128 k-points, 1,024-point k-mesh for the density of states): 10 s on 16 vCPUs (AMD EPYC).", "r²SCAN+SOC single point with density of states (12 atoms, 128 k-points, 1,024-point k-mesh for the density of states): 41 s on 16 vCPUs (Intel Xeon).", "Together these used 45 vCPU-minutes."]}}